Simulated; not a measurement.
{"formula": "NaAmBO3", "space_group": "C2/m", "property": "plasma frequency and Fermi velocity", "method": {"name": "r²SCAN", "program": "The DFT code and BoltzTraP2 26.3.1", "known_error": "In our tests on 28 metals, its plasma frequencies missed the measured ones by 13% in the median and were mostly too high, most of all in the magnets Fe and FeSn, at 1.7 and 2.6 times the measured."}, "notes": ["BoltzTraP2 interpolated the bands from 7754 irreducible k-points. The sums over the Fermi surface are at 300 K, without spin–orbit coupling. The plasma frequency is Drude's, unscreened. All electrons are taken to have one mean free path λ, which isn't calculated. Correlations that make electrons heavier are left out.", "In reality an actinide's 5f bands are much changed by spin–orbit coupling and by correlation, which are left out, so these figures are only a rough guide wherever those bands reach the Fermi level.", "These are the figures of the magnetic order that is given, and can change much with that order.", "The remaining notes are on the crystal's structure and ground state.", "Nearly all the compounds of Am from which the hull is built are copies of like elements' compounds, so a missing competing phase is likelier than usual.", "A partly filled 5f shell has several states in r²SCAN, and a calculation can end in one that is up to 0.1 eV per atom above the lowest, with another gap and another ranking of the magnetic orders. In our tests against measurement, r²SCAN bound trivalent americium too weakly, by about 0.8 eV for each Am atom, and tetravalent by 0.4. So it can make americium divalent where it really isn't.", "The ground state's moments on americium are the spins alone, without the orbital moments that spin–orbit coupling brings. In trivalent americium, the usual kind, the orbital moment cancels the spin, so americium may really have no moment.", "r²SCAN can give a metal moments that are too large, or that the real one lacks, and can choose the wrong order."], "caution": "Some of these results are doubtful; see the notes after them.", "values": {"plasma_frequency_eV": 0.53, "rms_fermi_velocity_1e5_m_per_s": 1.39, "resistivity_times_mean_free_path_1e-16_ohm_m2": 349, "lowest_plasma_frequency_eV": 0.48, "highest_plasma_frequency_eV": 0.61, "resistivity_times_mean_free_path_along_best_axis_1e-16_ohm_m2": 288, "resistivity_times_mean_free_path_along_worst_axis_1e-16_ohm_m2": 449, "spin_polarisation_of_current_percent": 100}, "structure": {"cell": {"a": 9.208, "b": 5.416, "c": 6.023, "beta": 101.94}, "sites": [["Na", "2a", 0, 0, 0], ["Na", "2c", 0, 0, 0.5], ["Am", "4i", 0.3335, 0, 0.2641], ["B", "4i", 0.3334, 0, 0.7493], ["O", "4i", 0.2082, 0, 0.843], ["O", "8j", 0.1047, 0.2811, 0.3037]], "relaxed_in": "r²SCAN", "starting_structure": "a guess, made by putting other elements into another crystal's structure, with its cell estimated from like compounds, by learned potentials and a fit to DFT's volumes"}, "ground_state": {"method": "r²SCAN", "program": "dft", "energy_above_hull_meV_per_atom": 34, "magnetic_order": "ferromagnetic", "kind_of_order_is_decided_in_this_method": false}, "notes_on_the_results": {"notes": ["The plasma frequency is 0.61 eV at 23° from [101], 0.49 along [10−1] and 0.48 along b, with a root mean square of 0.53.", "The resistivity times λ is 288 × 10⁻¹⁶ Ω m² at 5° from the normal to the bc plane, 346 along b and 449 at 5° from c, with a harmonic mean of 349.", "The mean plasma frequency is 0.53 eV for the majority spin and 0.00 eV for the minority spin, which add in squares. In these sums the two spins have 0.07 and 0.00 states per eV and atom. With one relaxation time, the current's spin polarisation is 100%, in favour of the majority spin.", "In this method it has few carriers, whose number rests on a slight overlap of the bands, so these figures are only rough.", "The remaining notes are on the crystal's structure and ground state.", "The magnetic order is undecided, since the lowest states are too close to rank with confidence.", "r²SCAN puts the filled 5f levels of americium too high and the empty ones too low, which can close a gap, and then makes its magnetic order unreliable. Such salts are usually insulators, so the real crystal may well have a gap.", "Spin–orbit coupling takes the ground state's density of states at the Fermi level from 0.06 to 0.23 per eV per atom."]}, "run_times": {"this_property": ["r²SCAN single point with band energies, 18 runs (12 atoms, 576 k-points, spin-polarised): from 50 s to 3.5 min (both of those: bands at 969 k-points) on 16 vCPUs, summing to 32 min.", "BoltzTraP2, band interpolation and Boltzmann transport, 4 runs (12 atoms, 10 bands): from 5 s (144 irreducible k-points) to 33 s (2,714 irreducible k-points) on 4 vCPUs (Intel Xeon), summing to 50 s.", "BoltzTraP2, band interpolation and Boltzmann transport (12 atoms, 10 bands, 7,754 irreducible k-points): 3.0 min on 32 vCPUs (Intel Xeon).", "Together these used 10 vCPU-hours."]}}